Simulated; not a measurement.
{"series": "Oxygen vacancies in amorphous In–Ga–Zn oxides in which Zn is 1/3 of the cations", "what_changes": "how much of the rest is Ga, in place of In, and the rate of cooling where the members' names differ in it", "about": "These values are gathered from the members' own records, and the series may have further members that aren't given here. A pair of members is compared in the methods that have both. The methods disagree on it if two put it in opposite orders, each by more than any stated margin, and it's otherwise too close to tell if one is within that margin. Signs are counted likewise. A percentage is null where the mean size is within the margin. Agreement between methods doesn't show that they're right.", "quantities": [{"quantity": "the share of sites that aren't at charge +2 with the Fermi level at the conduction edge, before any hop, in %", "methods_and_checks": ["Plane-wave PAW DFT, in periodic amorphous cells of about 72 metal atoms that a learned potential quenched and r²SCAN relaxed. r²SCAN found the structures, and the hybrids are single points there. DD-PBE0 has 1/ε∞ of exact exchange, and HISS is a double range-separated hybrid. \"HSE06, relaxed\" is no single point, but has each structure converged again in HSE06. At each charge DFT relaxed starting structures about the site, and for a full shell that stayed there a learned potential proposed more. The lowest form at the site was taken, which needn't be the lowest in the cell. Where hops were searched, it then settled, step by step, into any lower minimum that it reaches with its electrons kept, either over less than 0.2 eV or, if that minimum is no hop away, by a way no higher than its lowest hop. Values are for the settled form unless they say otherwise. A vacancy lies at that O site of the perfect film which is left over when all O are matched to those by the least movement, so it can move while trapped electrons stay on some of the same metals. An ionised one often settles at another site, and its main level then includes that move. Annealing, which wasn't done, would let an ionised one find lower sites and the glass close up further about it, and so raise its levels. A formation energy has the Fermi level at the conduction edge, counts O from ½O₂ and H from ½H₂ at rest, and has Kumagai and Oba's correction for a charge's images. A level (q/q′) is the Fermi level at which those charges tie. Levels are counted from the same method's conduction edge in the perfect cell, with its atoms at rest, so a negative one is in the gap and a positive one in the band. A site that traps nothing in r²SCAN counts as a donor in the hybrids too, in which no search was made. From each method's conduction edge, 29 levels lay on average 0.57 eV higher in r²SCAN than in the RPA with G₀W₀'s edge, and 0.40 higher in HSE06 (19 and 14% of G₀W₀'s gap). DD-PBE0's and HISS's differed from the RPA's by 2 and 5% of it (root mean squares), though their gaps are 17% wider. In a larger sample r²SCAN's offset from the RPA was about 60% greater in Ga₂O₃ than in In-rich films, and HSE06's 35% (from seven and eight levels), so both probably understate a fall in levels with Ga. Shallow forms may ionise in a larger cell, and are commonest in films with little Ga. We found no measured thermodynamic level or formation energy of this defect in an amorphous film, so those and their trends with composition are unchecked. In crystalline ZnO, each method makes the vacancy deep, with no stable +1 charge, as is observed. Its filled level's depth there was 32% (1.0 eV) less than its absorption peak's energy in HSE06, which misses our bar of 0.8 eV, and 9 to 11% less in DD-PBE0 and HISS. With no bar set, 53 neutral vacancies' filled levels in amorphous InGaZnO₄ were compared with the mean optical depths of states in two sorts of transistor, which were put down to vacancies only by comparison with DFT. On average HSE06's were 17 and 31% too shallow, DD-PBE0's 36 and 13% too deep, and HISS's within 15%. HSE06's gap of amorphous InGaZnO₄ is 21% under measured ones, and DD-PBE0's and HISS's are 8 to 9% over."], "members": [{"member": "In:Ga:Zn = 2:0:1, cooled at 30 K/ps", "note": "Of 32 sites.", "r²SCAN": 0.0, "HSE06": 0.0, "DD-PBE0": 22.0, "HISS": 22.0}, {"member": "In:Ga:Zn = 5:1:3, cooled at 10 K/ps", "note": "Of 24 sites.", "r²SCAN": 0.0, "HSE06": 4.0, "DD-PBE0": 39.0, "HISS": 43.0}, {"member": "In:Ga:Zn = 3:1:2, cooled at 10 K/ps", "note": "Of 28 sites.", "r²SCAN": 4.0, "HSE06": 7.0, "DD-PBE0": 57.0, "HISS": 46.0}, {"member": "In:Ga:Zn = 4:2:3, cooled at 10 K/ps", "note": "Of 24 sites.", "r²SCAN": 8.0, "HSE06": 29.0, "DD-PBE0": 54.0, "HISS": 50.0}, {"member": "In:Ga:Zn = 1:1:1, cooled at 10 K/ps", "note": "Of 64 sites.", "r²SCAN": 14.0, "HSE06": 34.0, "DD-PBE0": 73.0, "HISS": 59.0}, {"member": "In:Ga:Zn = 1:3:2, cooled at 10 K/ps", "note": "Of 32 sites.", "r²SCAN": 47.0, "HSE06": 78.0, "DD-PBE0": 97.0, "HISS": 88.0}, {"member": "In:Ga:Zn = 0:2:1, cooled at 10 K/ps", "note": "Of 32 sites.", "r²SCAN": 72.0, "HSE06": 88.0, "DD-PBE0": 100.0, "HISS": 100.0}], "agreement": {"margin": 14.0, "all methods": {"on_each_member's_sign": {"agree": 2, "disagree": 0, "too_close_to_tell": 5}, "on_each_pair's_order": {"agree": 10, "disagree": 0, "too_close_to_tell": 11}}, "HSE06 against r²SCAN": {"on_each_member's_sign": {"agree": 2, "disagree": 0, "too_close_to_tell": 5}, "on_each_pair's_order": {"agree": 10, "disagree": 0, "too_close_to_tell": 11}, "mean_difference": 13.6, "mean_absolute_difference_as_percent_of_the_mean_size": 65.5, "mean_absolute_difference_in_changes_between_members_as_percent_of_their_mean_size": 45.3}, "DD-PBE0 against r²SCAN": {"on_each_member's_sign": {"agree": 2, "disagree": 0, "too_close_to_tell": 5}, "on_each_pair's_order": {"agree": 10, "disagree": 0, "too_close_to_tell": 11}, "mean_difference": 42.4, "mean_absolute_difference_as_percent_of_the_mean_size": 204.8, "mean_absolute_difference_in_changes_between_members_as_percent_of_their_mean_size": 53.8}, "HISS against r²SCAN": {"on_each_member's_sign": {"agree": 2, "disagree": 0, "too_close_to_tell": 5}, "on_each_pair's_order": {"agree": 10, "disagree": 0, "too_close_to_tell": 11}, "mean_difference": 37.6, "mean_absolute_difference_as_percent_of_the_mean_size": 181.4, "mean_absolute_difference_in_changes_between_members_as_percent_of_their_mean_size": 31.3}}}, {"quantity": "the mean over sites of the level (+2/0) from the conduction edge, in eV", "methods_and_checks": ["Plane-wave PAW DFT, in periodic amorphous cells of about 72 metal atoms that a learned potential quenched and r²SCAN relaxed. r²SCAN found the structures, and the hybrids are single points there. DD-PBE0 has 1/ε∞ of exact exchange, and HISS is a double range-separated hybrid. \"HSE06, relaxed\" is no single point, but has each structure converged again in HSE06. At each charge DFT relaxed starting structures about the site, and for a full shell that stayed there a learned potential proposed more. The lowest form at the site was taken, which needn't be the lowest in the cell. Where hops were searched, it then settled, step by step, into any lower minimum that it reaches with its electrons kept, either over less than 0.2 eV or, if that minimum is no hop away, by a way no higher than its lowest hop. Values are for the settled form unless they say otherwise. A vacancy lies at that O site of the perfect film which is left over when all O are matched to those by the least movement, so it can move while trapped electrons stay on some of the same metals. An ionised one often settles at another site, and its main level then includes that move. Annealing, which wasn't done, would let an ionised one find lower sites and the glass close up further about it, and so raise its levels. A formation energy has the Fermi level at the conduction edge, counts O from ½O₂ and H from ½H₂ at rest, and has Kumagai and Oba's correction for a charge's images. A level (q/q′) is the Fermi level at which those charges tie. Levels are counted from the same method's conduction edge in the perfect cell, with its atoms at rest, so a negative one is in the gap and a positive one in the band. A site that has no such form, as one that traps nothing, has no value. Two sites of a cell that give the same values, as where they lead to one form, count once. The methods share their sites, so they can agree on a difference that is only the sites' scatter, and the margin is only about one standard error of a difference. From each method's conduction edge, 29 levels lay on average 0.57 eV higher in r²SCAN than in the RPA with G₀W₀'s edge, and 0.40 higher in HSE06 (19 and 14% of G₀W₀'s gap). DD-PBE0's and HISS's differed from the RPA's by 2 and 5% of it (root mean squares), though their gaps are 17% wider. In a larger sample r²SCAN's offset from the RPA was about 60% greater in Ga₂O₃ than in In-rich films, and HSE06's 35% (from seven and eight levels), so both probably understate a fall in levels with Ga. Shallow forms may ionise in a larger cell, and are commonest in films with little Ga. We found no measured thermodynamic level or formation energy of this defect in an amorphous film, so those and their trends with composition are unchecked. In crystalline ZnO, each method makes the vacancy deep, with no stable +1 charge, as is observed. Its filled level's depth there was 32% (1.0 eV) less than its absorption peak's energy in HSE06, which misses our bar of 0.8 eV, and 9 to 11% less in DD-PBE0 and HISS. With no bar set, 53 neutral vacancies' filled levels in amorphous InGaZnO₄ were compared with the mean optical depths of states in two sorts of transistor, which were put down to vacancies only by comparison with DFT. On average HSE06's were 17 and 31% too shallow, DD-PBE0's 36 and 13% too deep, and HISS's within 15%. HSE06's gap of amorphous InGaZnO₄ is 21% under measured ones, and DD-PBE0's and HISS's are 8 to 9% over."], "members": [{"member": "In:Ga:Zn = 2:0:1, cooled at 30 K/ps", "note": "Over 21 of 32 sites, with a standard error of about 0.07. It leaves out the 9 at which r²SCAN traps nothing, which probably lowers it. At 1 of the film's sites the form at charge 0 lies over 1 eV above another trap that its search found, and such sites raise the mean. At 8 of those 21 sites it rests on a form that is shallow in r²SCAN, with a filled level over the conduction edge or within 0.3 eV of it, and half or more of such forms ionised in a larger cell.", "r²SCAN": 0.74, "HSE06": 0.58, "DD-PBE0": 0.29, "HISS": 0.31, "HSE06, relaxed": 0.54}, {"member": "In:Ga:Zn = 5:1:3, cooled at 10 K/ps", "note": "Over 17 of 24 sites, with a standard error of about 0.07. It leaves out the 2 at which r²SCAN traps nothing, and so is probably too deep for the film as a whole. At 4 of those 17 sites it rests on a form that is shallow in r²SCAN, with a filled level over the conduction edge or within 0.3 eV of it, and half or more of such forms ionised in a larger cell.", "r²SCAN": 0.58, "HSE06": 0.39, "DD-PBE0": 0.08, "HISS": 0.08, "HSE06, relaxed": 0.35}, {"member": "In:Ga:Zn = 3:1:2, cooled at 10 K/ps", "note": "Over 23 of 28 sites, with a standard error of about 0.06. It leaves out the 4 at which r²SCAN traps nothing, and so is probably too deep for the film as a whole. At 8 of those 23 sites it rests on a form that is shallow in r²SCAN, with a filled level over the conduction edge or within 0.3 eV of it, and half or more of such forms ionised in a larger cell.", "r²SCAN": 0.5, "HSE06": 0.32, "DD-PBE0": -0.01, "HISS": 0.03, "HSE06, relaxed": 0.28}, {"member": "In:Ga:Zn = 4:2:3, cooled at 10 K/ps", "note": "Over 21 of 24 sites, with a standard error of about 0.08. It leaves out the 1 at which r²SCAN traps nothing, and so is probably too deep for the film as a whole. At 4 of those 21 sites it rests on a form that is shallow in r²SCAN, with a filled level over the conduction edge or within 0.3 eV of it, and half or more of such forms ionised in a larger cell.", "r²SCAN": 0.4, "HSE06": 0.22, "DD-PBE0": -0.14, "HISS": -0.07, "HSE06, relaxed": 0.18}, {"member": "In:Ga:Zn = 1:1:1, cooled at 10 K/ps", "note": "Over 64 of 64 sites, with a standard error of about 0.04. At 6 of those 64 sites it rests on a form that is shallow in r²SCAN, with a filled level over the conduction edge or within 0.3 eV of it, and half or more of such forms ionised in a larger cell.", "r²SCAN": 0.36, "HSE06": 0.16, "DD-PBE0": -0.23, "HISS": -0.13, "HSE06, relaxed": 0.13}, {"member": "In:Ga:Zn = 1:3:2, cooled at 10 K/ps", "note": "Over 32 of 32 sites, with a standard error of about 0.07.", "r²SCAN": 0.01, "HSE06": -0.25, "DD-PBE0": -0.72, "HISS": -0.59, "HSE06, relaxed": -0.28}, {"member": "In:Ga:Zn = 0:2:1, cooled at 10 K/ps", "note": "Over 32 of 32 sites, with a standard error of about 0.06.", "r²SCAN": -0.19, "HSE06": -0.46, "DD-PBE0": -0.99, "HISS": -0.79, "HSE06, relaxed": -0.48}], "agreement": {"margin": 0.12, "all methods": {"on_each_member's_sign": {"agree": 2, "disagree": 2, "too_close_to_tell": 3}, "on_each_pair's_order": {"agree": 18, "disagree": 0, "too_close_to_tell": 3}}, "HSE06 against r²SCAN": {"on_each_member's_sign": {"agree": 6, "disagree": 0, "too_close_to_tell": 1}, "on_each_pair's_order": {"agree": 18, "disagree": 0, "too_close_to_tell": 3}, "mean_difference": -0.206, "mean_absolute_difference_as_percent_of_the_mean_size": 51.8, "mean_absolute_difference_in_changes_between_members_as_percent_of_their_mean_size": 12.5}, "DD-PBE0 against r²SCAN": {"on_each_member's_sign": {"agree": 2, "disagree": 2, "too_close_to_tell": 3}, "on_each_pair's_order": {"agree": 18, "disagree": 0, "too_close_to_tell": 3}, "mean_difference": -0.589, "mean_absolute_difference_as_percent_of_the_mean_size": 148.2, "mean_absolute_difference_in_changes_between_members_as_percent_of_their_mean_size": 39.1}, "HISS against r²SCAN": {"on_each_member's_sign": {"agree": 2, "disagree": 1, "too_close_to_tell": 4}, "on_each_pair's_order": {"agree": 18, "disagree": 0, "too_close_to_tell": 3}, "mean_difference": -0.509, "mean_absolute_difference_as_percent_of_the_mean_size": 128.1, "mean_absolute_difference_in_changes_between_members_as_percent_of_their_mean_size": 19.7}, "HSE06, relaxed against r²SCAN": {"on_each_member's_sign": {"agree": 6, "disagree": 0, "too_close_to_tell": 1}, "on_each_pair's_order": {"agree": 18, "disagree": 0, "too_close_to_tell": 3}, "mean_difference": -0.24, "mean_absolute_difference_as_percent_of_the_mean_size": 60.4, "mean_absolute_difference_in_changes_between_members_as_percent_of_their_mean_size": 10.3}}}, {"quantity": "the mean over sites of the level (+2/0) from the conduction edge once each charge has made the most downhill of its lowest few hops, if any, in eV", "methods_and_checks": ["Plane-wave PAW DFT, in periodic amorphous cells of about 72 metal atoms that a learned potential quenched and r²SCAN relaxed. r²SCAN found the structures, and the hybrids are single points there. DD-PBE0 has 1/ε∞ of exact exchange, and HISS is a double range-separated hybrid. \"HSE06, relaxed\" is no single point, but has each structure converged again in HSE06. At each charge DFT relaxed starting structures about the site, and for a full shell that stayed there a learned potential proposed more. The lowest form at the site was taken, which needn't be the lowest in the cell. Where hops were searched, it then settled, step by step, into any lower minimum that it reaches with its electrons kept, either over less than 0.2 eV or, if that minimum is no hop away, by a way no higher than its lowest hop. Values are for the settled form unless they say otherwise. A vacancy lies at that O site of the perfect film which is left over when all O are matched to those by the least movement, so it can move while trapped electrons stay on some of the same metals. An ionised one often settles at another site, and its main level then includes that move. Annealing, which wasn't done, would let an ionised one find lower sites and the glass close up further about it, and so raise its levels. A formation energy has the Fermi level at the conduction edge, counts O from ½O₂ and H from ½H₂ at rest, and has Kumagai and Oba's correction for a charge's images. A level (q/q′) is the Fermi level at which those charges tie. Levels are counted from the same method's conduction edge in the perfect cell, with its atoms at rest, so a negative one is in the gap and a positive one in the band. A site that has no such form, as one that traps nothing, has no value. Two sites of a cell that give the same values, as where they lead to one form, count once. The methods share their sites, so they can agree on a difference that is only the sites' scatter, and the margin is only about one standard error of a difference. From each method's conduction edge, 29 levels lay on average 0.57 eV higher in r²SCAN than in the RPA with G₀W₀'s edge, and 0.40 higher in HSE06 (19 and 14% of G₀W₀'s gap). DD-PBE0's and HISS's differed from the RPA's by 2 and 5% of it (root mean squares), though their gaps are 17% wider. In a larger sample r²SCAN's offset from the RPA was about 60% greater in Ga₂O₃ than in In-rich films, and HSE06's 35% (from seven and eight levels), so both probably understate a fall in levels with Ga. Shallow forms may ionise in a larger cell, and are commonest in films with little Ga. We found no measured thermodynamic level or formation energy of this defect in an amorphous film, so those and their trends with composition are unchecked. In crystalline ZnO, each method makes the vacancy deep, with no stable +1 charge, as is observed. Its filled level's depth there was 32% (1.0 eV) less than its absorption peak's energy in HSE06, which misses our bar of 0.8 eV, and 9 to 11% less in DD-PBE0 and HISS. With no bar set, 53 neutral vacancies' filled levels in amorphous InGaZnO₄ were compared with the mean optical depths of states in two sorts of transistor, which were put down to vacancies only by comparison with DFT. On average HSE06's were 17 and 31% too shallow, DD-PBE0's 36 and 13% too deep, and HISS's within 15%. HSE06's gap of amorphous InGaZnO₄ is 21% under measured ones, and DD-PBE0's and HISS's are 8 to 9% over."], "members": [{"member": "In:Ga:Zn = 2:0:1, cooled at 30 K/ps", "note": "Over 20 of 32 sites, with a standard error of about 0.06. It leaves out the 9 at which r²SCAN traps nothing, which probably lowers it. At 1 of the film's sites the form at charge 0 lies over 1 eV above another trap that its search found, and such sites raise the mean. At 7 of those 20 sites it rests on a form that is shallow in r²SCAN, with a filled level over the conduction edge or within 0.3 eV of it, and half or more of such forms ionised in a larger cell.", "r²SCAN": 0.86, "HSE06": 0.72, "DD-PBE0": 0.43, "HISS": 0.46, "HSE06, relaxed": 0.67}, {"member": "In:Ga:Zn = 5:1:3, cooled at 10 K/ps", "note": "Over 21 of 24 sites, with a standard error of about 0.06. It leaves out the 2 at which r²SCAN traps nothing, and so is probably too deep for the film as a whole. At 5 of those 21 sites it rests on a form that is shallow in r²SCAN, with a filled level over the conduction edge or within 0.3 eV of it, and half or more of such forms ionised in a larger cell.", "r²SCAN": 0.82, "HSE06": 0.64, "DD-PBE0": 0.33, "HISS": 0.34}, {"member": "In:Ga:Zn = 3:1:2, cooled at 10 K/ps", "note": "Over 21 of 28 sites, with a standard error of about 0.07. It leaves out the 4 at which r²SCAN traps nothing, and so is probably too deep for the film as a whole. At 7 of those 21 sites it rests on a form that is shallow in r²SCAN, with a filled level over the conduction edge or within 0.3 eV of it, and half or more of such forms ionised in a larger cell.", "r²SCAN": 0.69, "HSE06": 0.51, "DD-PBE0": 0.18, "HISS": 0.23, "HSE06, relaxed": 0.47}, {"member": "In:Ga:Zn = 4:2:3, cooled at 10 K/ps", "note": "Over 23 of 24 sites, with a standard error of about 0.07. It leaves out the 1 at which r²SCAN traps nothing, and so is probably too deep for the film as a whole. At 5 of those 23 sites it rests on a form that is shallow in r²SCAN, with a filled level over the conduction edge or within 0.3 eV of it, and half or more of such forms ionised in a larger cell.", "r²SCAN": 0.6, "HSE06": 0.42, "DD-PBE0": 0.06, "HISS": 0.14, "HSE06, relaxed": 0.38}, {"member": "In:Ga:Zn = 1:1:1, cooled at 10 K/ps", "note": "Over 60 of 64 sites, with a standard error of about 0.04. At 4 of those 60 sites it rests on a form that is shallow in r²SCAN, with a filled level over the conduction edge or within 0.3 eV of it, and half or more of such forms ionised in a larger cell.", "r²SCAN": 0.47, "HSE06": 0.27, "DD-PBE0": -0.13, "HISS": -0.04, "HSE06, relaxed": 0.24}, {"member": "In:Ga:Zn = 1:3:2, cooled at 10 K/ps", "note": "Over 29 of 32 sites, with a standard error of about 0.07.", "r²SCAN": 0.12, "HSE06": -0.11, "DD-PBE0": -0.57, "HISS": -0.43, "HSE06, relaxed": -0.14}, {"member": "In:Ga:Zn = 0:2:1, cooled at 10 K/ps", "note": "Over 32 of 32 sites, with a standard error of about 0.06.", "r²SCAN": -0.05, "HSE06": -0.31, "DD-PBE0": -0.84, "HISS": -0.62, "HSE06, relaxed": -0.33}], "agreement": {"margin": 0.1, "all methods": {"on_each_member's_sign": {"agree": 3, "disagree": 2, "too_close_to_tell": 2}, "on_each_pair's_order": {"agree": 19, "disagree": 0, "too_close_to_tell": 2}}, "HSE06 against r²SCAN": {"on_each_member's_sign": {"agree": 5, "disagree": 1, "too_close_to_tell": 1}, "on_each_pair's_order": {"agree": 19, "disagree": 0, "too_close_to_tell": 2}, "mean_difference": -0.196, "mean_absolute_difference_as_percent_of_the_mean_size": 38.0, "mean_absolute_difference_in_changes_between_members_as_percent_of_their_mean_size": 11.0}, "DD-PBE0 against r²SCAN": {"on_each_member's_sign": {"agree": 3, "disagree": 2, "too_close_to_tell": 2}, "on_each_pair's_order": {"agree": 19, "disagree": 0, "too_close_to_tell": 2}, "mean_difference": -0.579, "mean_absolute_difference_as_percent_of_the_mean_size": 112.2, "mean_absolute_difference_in_changes_between_members_as_percent_of_their_mean_size": 36.1}, "HISS against r²SCAN": {"on_each_member's_sign": {"agree": 4, "disagree": 1, "too_close_to_tell": 2}, "on_each_pair's_order": {"agree": 19, "disagree": 0, "too_close_to_tell": 2}, "mean_difference": -0.49, "mean_absolute_difference_as_percent_of_the_mean_size": 95.0, "mean_absolute_difference_in_changes_between_members_as_percent_of_their_mean_size": 17.0}, "HSE06, relaxed against r²SCAN": {"on_each_member's_sign": {"agree": 4, "disagree": 1, "too_close_to_tell": 1}, "on_each_pair's_order": {"agree": 14, "disagree": 0, "too_close_to_tell": 1}, "mean_difference": -0.233, "mean_absolute_difference_as_percent_of_the_mean_size": 50.2, "mean_absolute_difference_in_changes_between_members_as_percent_of_their_mean_size": 9.1}}}, {"quantity": "the mean over sites of the level (+2/0) from the conduction edge with both charges at the chosen site, before any settling elsewhere, in eV", "methods_and_checks": ["Plane-wave PAW DFT, in periodic amorphous cells of about 72 metal atoms that a learned potential quenched and r²SCAN relaxed. r²SCAN found the structures, and the hybrids are single points there. DD-PBE0 has 1/ε∞ of exact exchange, and HISS is a double range-separated hybrid. \"HSE06, relaxed\" is no single point, but has each structure converged again in HSE06. At each charge DFT relaxed starting structures about the site, and for a full shell that stayed there a learned potential proposed more. The lowest form at the site was taken, which needn't be the lowest in the cell. Where hops were searched, it then settled, step by step, into any lower minimum that it reaches with its electrons kept, either over less than 0.2 eV or, if that minimum is no hop away, by a way no higher than its lowest hop. Values are for the settled form unless they say otherwise. A vacancy lies at that O site of the perfect film which is left over when all O are matched to those by the least movement, so it can move while trapped electrons stay on some of the same metals. An ionised one often settles at another site, and its main level then includes that move. Annealing, which wasn't done, would let an ionised one find lower sites and the glass close up further about it, and so raise its levels. A formation energy has the Fermi level at the conduction edge, counts O from ½O₂ and H from ½H₂ at rest, and has Kumagai and Oba's correction for a charge's images. A level (q/q′) is the Fermi level at which those charges tie. Levels are counted from the same method's conduction edge in the perfect cell, with its atoms at rest, so a negative one is in the gap and a positive one in the band. A site that has no such form, as one that traps nothing, has no value. Two sites of a cell that give the same values, as where they lead to one form, count once. The methods share their sites, so they can agree on a difference that is only the sites' scatter, and the margin is only about one standard error of a difference. From each method's conduction edge, 29 levels lay on average 0.57 eV higher in r²SCAN than in the RPA with G₀W₀'s edge, and 0.40 higher in HSE06 (19 and 14% of G₀W₀'s gap). DD-PBE0's and HISS's differed from the RPA's by 2 and 5% of it (root mean squares), though their gaps are 17% wider. In a larger sample r²SCAN's offset from the RPA was about 60% greater in Ga₂O₃ than in In-rich films, and HSE06's 35% (from seven and eight levels), so both probably understate a fall in levels with Ga. Shallow forms may ionise in a larger cell, and are commonest in films with little Ga. We found no measured thermodynamic level or formation energy of this defect in an amorphous film, so those and their trends with composition are unchecked. In crystalline ZnO, each method makes the vacancy deep, with no stable +1 charge, as is observed. Its filled level's depth there was 32% (1.0 eV) less than its absorption peak's energy in HSE06, which misses our bar of 0.8 eV, and 9 to 11% less in DD-PBE0 and HISS. With no bar set, 53 neutral vacancies' filled levels in amorphous InGaZnO₄ were compared with the mean optical depths of states in two sorts of transistor, which were put down to vacancies only by comparison with DFT. On average HSE06's were 17 and 31% too shallow, DD-PBE0's 36 and 13% too deep, and HISS's within 15%. HSE06's gap of amorphous InGaZnO₄ is 21% under measured ones, and DD-PBE0's and HISS's are 8 to 9% over."], "members": [{"member": "In:Ga:Zn = 2:0:1, cooled at 30 K/ps", "note": "Over 19 of 32 sites, with a standard error of about 0.09. It leaves out the 9 at which r²SCAN traps nothing, which probably lowers it. At 1 of the film's sites the form at charge 0 lies over 1 eV above another trap that its search found, and such sites raise the mean. At 7 of those 19 sites it rests on a form that is shallow in r²SCAN, with a filled level over the conduction edge or within 0.3 eV of it, and half or more of such forms ionised in a larger cell.", "r²SCAN": 0.53, "HSE06": 0.35, "DD-PBE0": 0.07, "HISS": 0.05, "HSE06, relaxed": 0.31}, {"member": "In:Ga:Zn = 5:1:3, cooled at 10 K/ps", "note": "Over 19 of 24 sites, with a standard error of about 0.06. It leaves out the 2 at which r²SCAN traps nothing, and so is probably too deep for the film as a whole. At 5 of those 19 sites it rests on a form that is shallow in r²SCAN, with a filled level over the conduction edge or within 0.3 eV of it, and half or more of such forms ionised in a larger cell.", "r²SCAN": 0.41, "HSE06": 0.22, "DD-PBE0": -0.1, "HISS": -0.1}, {"member": "In:Ga:Zn = 3:1:2, cooled at 10 K/ps", "note": "Over 24 of 28 sites, with a standard error of about 0.07. It leaves out the 4 at which r²SCAN traps nothing, and so is probably too deep for the film as a whole. At 8 of those 24 sites it rests on a form that is shallow in r²SCAN, with a filled level over the conduction edge or within 0.3 eV of it, and half or more of such forms ionised in a larger cell.", "r²SCAN": 0.35, "HSE06": 0.17, "DD-PBE0": -0.17, "HISS": -0.13, "HSE06, relaxed": 0.13}, {"member": "In:Ga:Zn = 4:2:3, cooled at 10 K/ps", "note": "Over 22 of 24 sites, with a standard error of about 0.06. It leaves out the 1 at which r²SCAN traps nothing, and so is probably too deep for the film as a whole. At 5 of those 22 sites it rests on a form that is shallow in r²SCAN, with a filled level over the conduction edge or within 0.3 eV of it, and half or more of such forms ionised in a larger cell.", "r²SCAN": 0.18, "HSE06": -0.02, "DD-PBE0": -0.38, "HISS": -0.35}, {"member": "In:Ga:Zn = 1:1:1, cooled at 10 K/ps", "note": "Over 61 of 64 sites, with a standard error of about 0.04. At 6 of those 61 sites it rests on a form that is shallow in r²SCAN, with a filled level over the conduction edge or within 0.3 eV of it, and half or more of such forms ionised in a larger cell.", "r²SCAN": 0.19, "HSE06": -0.01, "DD-PBE0": -0.4, "HISS": -0.31, "HSE06, relaxed": -0.04}, {"member": "In:Ga:Zn = 1:3:2, cooled at 10 K/ps", "note": "Over 29 of 32 sites, with a standard error of about 0.07.", "r²SCAN": -0.12, "HSE06": -0.39, "DD-PBE0": -0.86, "HISS": -0.74, "HSE06, relaxed": -0.42}, {"member": "In:Ga:Zn = 0:2:1, cooled at 10 K/ps", "note": "Over 31 of 32 sites, with a standard error of about 0.05.", "r²SCAN": -0.28, "HSE06": -0.55, "DD-PBE0": -1.08, "HISS": -0.89, "HSE06, relaxed": -0.57}], "agreement": {"margin": 0.12, "all methods": {"on_each_member's_sign": {"agree": 1, "disagree": 3, "too_close_to_tell": 3}, "on_each_pair's_order": {"agree": 18, "disagree": 0, "too_close_to_tell": 3}}, "HSE06 against r²SCAN": {"on_each_member's_sign": {"agree": 4, "disagree": 0, "too_close_to_tell": 3}, "on_each_pair's_order": {"agree": 18, "disagree": 0, "too_close_to_tell": 3}, "mean_difference": -0.213, "mean_absolute_difference_as_percent_of_the_mean_size": 72.3, "mean_absolute_difference_in_changes_between_members_as_percent_of_their_mean_size": 12.6}, "DD-PBE0 against r²SCAN": {"on_each_member's_sign": {"agree": 1, "disagree": 3, "too_close_to_tell": 3}, "on_each_pair's_order": {"agree": 18, "disagree": 0, "too_close_to_tell": 3}, "mean_difference": -0.597, "mean_absolute_difference_as_percent_of_the_mean_size": 202.9, "mean_absolute_difference_in_changes_between_members_as_percent_of_their_mean_size": 42.3}, "HISS against r²SCAN": {"on_each_member's_sign": {"agree": 1, "disagree": 3, "too_close_to_tell": 3}, "on_each_pair's_order": {"agree": 18, "disagree": 0, "too_close_to_tell": 3}, "mean_difference": -0.533, "mean_absolute_difference_as_percent_of_the_mean_size": 181.1, "mean_absolute_difference_in_changes_between_members_as_percent_of_their_mean_size": 19.4}, "HSE06, relaxed against r²SCAN": {"on_each_member's_sign": {"agree": 3, "disagree": 0, "too_close_to_tell": 2}, "on_each_pair's_order": {"agree": 10, "disagree": 0}, "mean_difference": -0.252, "mean_absolute_difference_as_percent_of_the_mean_size": 85.7, "mean_absolute_difference_in_changes_between_members_as_percent_of_their_mean_size": 11.0}}}, {"quantity": "the mean over sites of the formation energy at charge +2, in eV", "methods_and_checks": ["Plane-wave PAW DFT, in periodic amorphous cells of about 72 metal atoms that a learned potential quenched and r²SCAN relaxed. r²SCAN found the structures, and the hybrids are single points there. DD-PBE0 has 1/ε∞ of exact exchange, and HISS is a double range-separated hybrid. \"HSE06, relaxed\" is no single point, but has each structure converged again in HSE06. At each charge DFT relaxed starting structures about the site, and for a full shell that stayed there a learned potential proposed more. The lowest form at the site was taken, which needn't be the lowest in the cell. Where hops were searched, it then settled, step by step, into any lower minimum that it reaches with its electrons kept, either over less than 0.2 eV or, if that minimum is no hop away, by a way no higher than its lowest hop. Values are for the settled form unless they say otherwise. A vacancy lies at that O site of the perfect film which is left over when all O are matched to those by the least movement, so it can move while trapped electrons stay on some of the same metals. An ionised one often settles at another site, and its main level then includes that move. Annealing, which wasn't done, would let an ionised one find lower sites and the glass close up further about it, and so raise its levels. A formation energy has the Fermi level at the conduction edge, counts O from ½O₂ and H from ½H₂ at rest, and has Kumagai and Oba's correction for a charge's images. A level (q/q′) is the Fermi level at which those charges tie. Levels are counted from the same method's conduction edge in the perfect cell, with its atoms at rest, so a negative one is in the gap and a positive one in the band. A site that has no such form, as one that traps nothing, has no value. Two sites of a cell that give the same values, as where they lead to one form, count once. The methods share their sites, so they can agree on a difference that is only the sites' scatter, and the margin is only about one standard error of a difference. From each method's conduction edge, 29 levels lay on average 0.57 eV higher in r²SCAN than in the RPA with G₀W₀'s edge, and 0.40 higher in HSE06 (19 and 14% of G₀W₀'s gap). DD-PBE0's and HISS's differed from the RPA's by 2 and 5% of it (root mean squares), though their gaps are 17% wider. In a larger sample r²SCAN's offset from the RPA was about 60% greater in Ga₂O₃ than in In-rich films, and HSE06's 35% (from seven and eight levels), so both probably understate a fall in levels with Ga. Shallow forms may ionise in a larger cell, and are commonest in films with little Ga. We found no measured thermodynamic level or formation energy of this defect in an amorphous film, so those and their trends with composition are unchecked. In crystalline ZnO, each method makes the vacancy deep, with no stable +1 charge, as is observed. Its filled level's depth there was 32% (1.0 eV) less than its absorption peak's energy in HSE06, which misses our bar of 0.8 eV, and 9 to 11% less in DD-PBE0 and HISS. With no bar set, 53 neutral vacancies' filled levels in amorphous InGaZnO₄ were compared with the mean optical depths of states in two sorts of transistor, which were put down to vacancies only by comparison with DFT. On average HSE06's were 17 and 31% too shallow, DD-PBE0's 36 and 13% too deep, and HISS's within 15%. HSE06's gap of amorphous InGaZnO₄ is 21% under measured ones, and DD-PBE0's and HISS's are 8 to 9% over."], "members": [{"member": "In:Ga:Zn = 2:0:1, cooled at 30 K/ps", "note": "Over 31 of 32 sites, with a standard error of about 0.08.", "r²SCAN": 1.8, "HSE06": 1.9, "DD-PBE0": 2.49, "HISS": 2.9, "HSE06, relaxed": 1.98}, {"member": "In:Ga:Zn = 5:1:3, cooled at 10 K/ps", "note": "Over 23 of 24 sites, with a standard error of about 0.13.", "r²SCAN": 2.32, "HSE06": 2.46, "DD-PBE0": 3.13, "HISS": 3.54, "HSE06, relaxed": 2.54}, {"member": "In:Ga:Zn = 3:1:2, cooled at 10 K/ps", "note": "Over 27 of 28 sites, with a standard error of about 0.12.", "r²SCAN": 2.45, "HSE06": 2.58, "DD-PBE0": 3.28, "HISS": 3.6, "HSE06, relaxed": 2.65}, {"member": "In:Ga:Zn = 4:2:3, cooled at 10 K/ps", "note": "Over 21 of 24 sites, with a standard error of about 0.16.", "r²SCAN": 2.86, "HSE06": 3.03, "DD-PBE0": 3.79, "HISS": 4.07, "HSE06, relaxed": 3.09}, {"member": "In:Ga:Zn = 1:1:1, cooled at 10 K/ps", "note": "Over 64 of 64 sites, with a standard error of about 0.08.", "r²SCAN": 2.97, "HSE06": 3.18, "DD-PBE0": 4.03, "HISS": 4.21, "HSE06, relaxed": 3.24}, {"member": "In:Ga:Zn = 1:3:2, cooled at 10 K/ps", "note": "Over 32 of 32 sites, with a standard error of about 0.12.", "r²SCAN": 3.79, "HSE06": 4.13, "DD-PBE0": 5.16, "HISS": 5.25, "HSE06, relaxed": 4.19}, {"member": "In:Ga:Zn = 0:2:1, cooled at 10 K/ps", "note": "Over 32 of 32 sites, with a standard error of about 0.13.", "r²SCAN": 4.37, "HSE06": 4.74, "DD-PBE0": 5.93, "HISS": 5.8, "HSE06, relaxed": 4.79}], "agreement": {"margin": 0.23, "all methods": {"on_each_member's_sign": {"agree": 7, "disagree": 0}, "on_each_pair's_order": {"agree": 19, "disagree": 0, "too_close_to_tell": 2}}, "HSE06 against r²SCAN": {"on_each_member's_sign": {"agree": 7, "disagree": 0}, "on_each_pair's_order": {"agree": 19, "disagree": 0, "too_close_to_tell": 2}, "mean_difference": 0.209, "mean_absolute_difference_as_percent_of_the_mean_size": 7.1, "mean_absolute_difference_in_changes_between_members_as_percent_of_their_mean_size": 11.6}, "DD-PBE0 against r²SCAN": {"on_each_member's_sign": {"agree": 7, "disagree": 0}, "on_each_pair's_order": {"agree": 19, "disagree": 0, "too_close_to_tell": 2}, "mean_difference": 1.04, "mean_absolute_difference_as_percent_of_the_mean_size": 35.3, "mean_absolute_difference_in_changes_between_members_as_percent_of_their_mean_size": 35.5}, "HISS against r²SCAN": {"on_each_member's_sign": {"agree": 7, "disagree": 0}, "on_each_pair's_order": {"agree": 19, "disagree": 0, "too_close_to_tell": 2}, "mean_difference": 1.26, "mean_absolute_difference_as_percent_of_the_mean_size": 42.9, "mean_absolute_difference_in_changes_between_members_as_percent_of_their_mean_size": 15.0}, "HSE06, relaxed against r²SCAN": {"on_each_member's_sign": {"agree": 7, "disagree": 0}, "on_each_pair's_order": {"agree": 19, "disagree": 0, "too_close_to_tell": 2}, "mean_difference": 0.274, "mean_absolute_difference_as_percent_of_the_mean_size": 9.3, "mean_absolute_difference_in_changes_between_members_as_percent_of_their_mean_size": 10.5}}}, {"quantity": "the mean over sites of the formation energy at charge 0, in eV", "methods_and_checks": ["Plane-wave PAW DFT, in periodic amorphous cells of about 72 metal atoms that a learned potential quenched and r²SCAN relaxed. r²SCAN found the structures, and the hybrids are single points there. DD-PBE0 has 1/ε∞ of exact exchange, and HISS is a double range-separated hybrid. \"HSE06, relaxed\" is no single point, but has each structure converged again in HSE06. At each charge DFT relaxed starting structures about the site, and for a full shell that stayed there a learned potential proposed more. The lowest form at the site was taken, which needn't be the lowest in the cell. Where hops were searched, it then settled, step by step, into any lower minimum that it reaches with its electrons kept, either over less than 0.2 eV or, if that minimum is no hop away, by a way no higher than its lowest hop. Values are for the settled form unless they say otherwise. A vacancy lies at that O site of the perfect film which is left over when all O are matched to those by the least movement, so it can move while trapped electrons stay on some of the same metals. An ionised one often settles at another site, and its main level then includes that move. Annealing, which wasn't done, would let an ionised one find lower sites and the glass close up further about it, and so raise its levels. A formation energy has the Fermi level at the conduction edge, counts O from ½O₂ and H from ½H₂ at rest, and has Kumagai and Oba's correction for a charge's images. A level (q/q′) is the Fermi level at which those charges tie. Levels are counted from the same method's conduction edge in the perfect cell, with its atoms at rest, so a negative one is in the gap and a positive one in the band. A site that has no such form, as one that traps nothing, has no value. Two sites of a cell that give the same values, as where they lead to one form, count once. The methods share their sites, so they can agree on a difference that is only the sites' scatter, and the margin is only about one standard error of a difference. From each method's conduction edge, 29 levels lay on average 0.57 eV higher in r²SCAN than in the RPA with G₀W₀'s edge, and 0.40 higher in HSE06 (19 and 14% of G₀W₀'s gap). DD-PBE0's and HISS's differed from the RPA's by 2 and 5% of it (root mean squares), though their gaps are 17% wider. In a larger sample r²SCAN's offset from the RPA was about 60% greater in Ga₂O₃ than in In-rich films, and HSE06's 35% (from seven and eight levels), so both probably understate a fall in levels with Ga. Shallow forms may ionise in a larger cell, and are commonest in films with little Ga. We found no measured thermodynamic level or formation energy of this defect in an amorphous film, so those and their trends with composition are unchecked. In crystalline ZnO, each method makes the vacancy deep, with no stable +1 charge, as is observed. Its filled level's depth there was 32% (1.0 eV) less than its absorption peak's energy in HSE06, which misses our bar of 0.8 eV, and 9 to 11% less in DD-PBE0 and HISS. With no bar set, 53 neutral vacancies' filled levels in amorphous InGaZnO₄ were compared with the mean optical depths of states in two sorts of transistor, which were put down to vacancies only by comparison with DFT. On average HSE06's were 17 and 31% too shallow, DD-PBE0's 36 and 13% too deep, and HISS's within 15%. HSE06's gap of amorphous InGaZnO₄ is 21% under measured ones, and DD-PBE0's and HISS's are 8 to 9% over."], "members": [{"member": "In:Ga:Zn = 2:0:1, cooled at 30 K/ps", "note": "Over 21 of 32 sites, with a standard error of about 0.09. At 1 of the film's sites the form at charge 0 lies over 1 eV above another trap that its search found, and such sites raise the mean. At 8 of those 21 sites it rests on a form that is shallow in r²SCAN, with a filled level over the conduction edge or within 0.3 eV of it, and half or more of such forms ionised in a larger cell.", "HSE06": 3.09, "DD-PBE0": 3.1, "HISS": 3.54, "HSE06, relaxed": 3.08}, {"member": "In:Ga:Zn = 5:1:3, cooled at 10 K/ps", "note": "Over 18 of 24 sites, with a standard error of about 0.09. At 4 of those 18 sites it rests on a form that is shallow in r²SCAN, with a filled level over the conduction edge or within 0.3 eV of it, and half or more of such forms ionised in a larger cell.", "r²SCAN": 3.64, "HSE06": 3.43, "DD-PBE0": 3.46, "HISS": 3.9, "HSE06, relaxed": 3.43}, {"member": "In:Ga:Zn = 3:1:2, cooled at 10 K/ps", "note": "Over 24 of 28 sites, with a standard error of about 0.08. At 8 of those 24 sites it rests on a form that is shallow in r²SCAN, with a filled level over the conduction edge or within 0.3 eV of it, and half or more of such forms ionised in a larger cell.", "r²SCAN": 3.51, "HSE06": 3.28, "DD-PBE0": 3.32, "HISS": 3.73, "HSE06, relaxed": 3.28}, {"member": "In:Ga:Zn = 4:2:3, cooled at 10 K/ps", "note": "Over 23 of 24 sites, with a standard error of about 0.07. At 5 of those 23 sites it rests on a form that is shallow in r²SCAN, with a filled level over the conduction edge or within 0.3 eV of it, and half or more of such forms ionised in a larger cell.", "r²SCAN": 3.64, "HSE06": 3.44, "DD-PBE0": 3.5, "HISS": 3.92, "HSE06, relaxed": 3.43}, {"member": "In:Ga:Zn = 1:1:1, cooled at 10 K/ps", "note": "Over 64 of 64 sites, with a standard error of about 0.06. At 6 of those 64 sites it rests on a form that is shallow in r²SCAN, with a filled level over the conduction edge or within 0.3 eV of it, and half or more of such forms ionised in a larger cell.", "r²SCAN": 3.7, "HSE06": 3.5, "DD-PBE0": 3.57, "HISS": 3.94, "HSE06, relaxed": 3.5}, {"member": "In:Ga:Zn = 1:3:2, cooled at 10 K/ps", "note": "Over 32 of 32 sites, with a standard error of about 0.07.", "r²SCAN": 3.81, "HSE06": 3.63, "DD-PBE0": 3.72, "HISS": 4.07, "HSE06, relaxed": 3.63}, {"member": "In:Ga:Zn = 0:2:1, cooled at 10 K/ps", "note": "Over 32 of 32 sites, with a standard error of about 0.06.", "r²SCAN": 3.99, "HSE06": 3.83, "DD-PBE0": 3.95, "HISS": 4.23, "HSE06, relaxed": 3.83}]}, {"quantity": "the mean over sites of the trapped electrons' Kohn–Sham level, where it's the highest filled one, at charge 0, from the conduction edge, in eV", "methods_and_checks": ["Plane-wave PAW DFT, in periodic amorphous cells of about 72 metal atoms that a learned potential quenched and r²SCAN relaxed. r²SCAN found the structures, and the hybrids are single points there. DD-PBE0 has 1/ε∞ of exact exchange, and HISS is a double range-separated hybrid. \"HSE06, relaxed\" is no single point, but has each structure converged again in HSE06. At each charge DFT relaxed starting structures about the site, and for a full shell that stayed there a learned potential proposed more. The lowest form at the site was taken, which needn't be the lowest in the cell. Where hops were searched, it then settled, step by step, into any lower minimum that it reaches with its electrons kept, either over less than 0.2 eV or, if that minimum is no hop away, by a way no higher than its lowest hop. Values are for the settled form unless they say otherwise. A vacancy lies at that O site of the perfect film which is left over when all O are matched to those by the least movement, so it can move while trapped electrons stay on some of the same metals. An ionised one often settles at another site, and its main level then includes that move. Annealing, which wasn't done, would let an ionised one find lower sites and the glass close up further about it, and so raise its levels. A formation energy has the Fermi level at the conduction edge, counts O from ½O₂ and H from ½H₂ at rest, and has Kumagai and Oba's correction for a charge's images. A level (q/q′) is the Fermi level at which those charges tie. Levels are counted from the same method's conduction edge in the perfect cell, with its atoms at rest, so a negative one is in the gap and a positive one in the band. A site that has no such form, as one that traps nothing, has no value. Two sites of a cell that give the same values, as where they lead to one form, count once. The methods share their sites, so they can agree on a difference that is only the sites' scatter, and the margin is only about one standard error of a difference. From each method's conduction edge, 29 levels lay on average 0.57 eV higher in r²SCAN than in the RPA with G₀W₀'s edge, and 0.40 higher in HSE06 (19 and 14% of G₀W₀'s gap). DD-PBE0's and HISS's differed from the RPA's by 2 and 5% of it (root mean squares), though their gaps are 17% wider. In a larger sample r²SCAN's offset from the RPA was about 60% greater in Ga₂O₃ than in In-rich films, and HSE06's 35% (from seven and eight levels), so both probably understate a fall in levels with Ga. Shallow forms may ionise in a larger cell, and are commonest in films with little Ga. We found no measured thermodynamic level or formation energy of this defect in an amorphous film, so those and their trends with composition are unchecked. In crystalline ZnO, each method makes the vacancy deep, with no stable +1 charge, as is observed. Its filled level's depth there was 32% (1.0 eV) less than its absorption peak's energy in HSE06, which misses our bar of 0.8 eV, and 9 to 11% less in DD-PBE0 and HISS. With no bar set, 53 neutral vacancies' filled levels in amorphous InGaZnO₄ were compared with the mean optical depths of states in two sorts of transistor, which were put down to vacancies only by comparison with DFT. On average HSE06's were 17 and 31% too shallow, DD-PBE0's 36 and 13% too deep, and HISS's within 15%. HSE06's gap of amorphous InGaZnO₄ is 21% under measured ones, and DD-PBE0's and HISS's are 8 to 9% over."], "members": [{"member": "In:Ga:Zn = 2:0:1, cooled at 30 K/ps", "note": "Over 21 of 32 sites, with a standard error of about 0.07. It leaves out any site whose level is buried in the valence band in one of these methods, and so may be too shallow. At 8 of those 21 sites it rests on a form that is shallow in r²SCAN, with a filled level over the conduction edge or within 0.3 eV of it, and half or more of such forms ionised in a larger cell.", "r²SCAN": -0.32, "HSE06": -0.8, "DD-PBE0": -1.41, "HISS": -1.24, "HSE06, relaxed": -0.93}, {"member": "In:Ga:Zn = 5:1:3, cooled at 10 K/ps", "note": "Over 18 of 24 sites, with a standard error of about 0.07. It leaves out any site whose level is buried in the valence band in one of these methods, and so may be too shallow. At 4 of those 18 sites it rests on a form that is shallow in r²SCAN, with a filled level over the conduction edge or within 0.3 eV of it, and half or more of such forms ionised in a larger cell.", "r²SCAN": -0.48, "HSE06": -1.02, "DD-PBE0": -1.7, "HISS": -1.5, "HSE06, relaxed": -1.11}, {"member": "In:Ga:Zn = 3:1:2, cooled at 10 K/ps", "note": "Over 24 of 28 sites, with a standard error of about 0.07. It leaves out any site whose level is buried in the valence band in one of these methods, and so may be too shallow. At 8 of those 24 sites it rests on a form that is shallow in r²SCAN, with a filled level over the conduction edge or within 0.3 eV of it, and half or more of such forms ionised in a larger cell.", "r²SCAN": -0.49, "HSE06": -1.03, "DD-PBE0": -1.74, "HISS": -1.51, "HSE06, relaxed": -1.13}, {"member": "In:Ga:Zn = 4:2:3, cooled at 10 K/ps", "note": "Over 22 of 24 sites, with a standard error of about 0.08. It leaves out any site whose level is buried in the valence band in one of these methods, and so may be too shallow. At 5 of those 22 sites it rests on a form that is shallow in r²SCAN, with a filled level over the conduction edge or within 0.3 eV of it, and half or more of such forms ionised in a larger cell.", "r²SCAN": -0.52, "HSE06": -1.07, "DD-PBE0": -1.84, "HISS": -1.55, "HSE06, relaxed": -1.19}, {"member": "In:Ga:Zn = 1:1:1, cooled at 10 K/ps", "note": "Over 62 of 64 sites, with a standard error of about 0.05. It leaves out any site whose level is buried in the valence band in one of these methods, and so may be too shallow. At 6 of those 62 sites it rests on a form that is shallow in r²SCAN, with a filled level over the conduction edge or within 0.3 eV of it, and half or more of such forms ionised in a larger cell.", "r²SCAN": -0.68, "HSE06": -1.27, "DD-PBE0": -2.11, "HISS": -1.77, "HSE06, relaxed": -1.36}, {"member": "In:Ga:Zn = 1:3:2, cooled at 10 K/ps", "note": "Over 29 of 32 sites, with a standard error of about 0.05. It leaves out any site whose level is buried in the valence band in one of these methods, and so may be too shallow.", "r²SCAN": -1.17, "HSE06": -1.87, "DD-PBE0": -2.88, "HISS": -2.47, "HSE06, relaxed": -1.9}, {"member": "In:Ga:Zn = 0:2:1, cooled at 10 K/ps", "note": "Over 32 of 32 sites, with a standard error of about 0.07. It leaves out any site whose level is buried in the valence band in one of these methods, and so may be too shallow.", "HSE06": -2.36, "DD-PBE0": -3.55, "HISS": -3.01, "HSE06, relaxed": -2.36}], "agreement": {"margin": 0.11, "all methods": {"on_each_member's_sign": {"agree": 7, "disagree": 0}, "on_each_pair's_order": {"agree": 18, "disagree": 0, "too_close_to_tell": 3}}, "DD-PBE0 against HSE06": {"on_each_member's_sign": {"agree": 7, "disagree": 0}, "on_each_pair's_order": {"agree": 18, "disagree": 0, "too_close_to_tell": 3}, "mean_difference": -0.83, "mean_absolute_difference_as_percent_of_the_mean_size": 61.7, "mean_absolute_difference_in_changes_between_members_as_percent_of_their_mean_size": 38.2}, "HISS against HSE06": {"on_each_member's_sign": {"agree": 7, "disagree": 0}, "on_each_pair's_order": {"agree": 18, "disagree": 0, "too_close_to_tell": 3}, "mean_difference": -0.519, "mean_absolute_difference_as_percent_of_the_mean_size": 38.5, "mean_absolute_difference_in_changes_between_members_as_percent_of_their_mean_size": 13.4}, "HSE06, relaxed against HSE06": {"on_each_member's_sign": {"agree": 7, "disagree": 0}, "on_each_pair's_order": {"agree": 18, "disagree": 0, "too_close_to_tell": 3}, "mean_difference": -0.08, "mean_absolute_difference_as_percent_of_the_mean_size": 5.9, "mean_absolute_difference_in_changes_between_members_as_percent_of_their_mean_size": 8.8}, "r²SCAN against HSE06": {"on_each_member's_sign": {"agree": 6, "disagree": 0}, "on_each_pair's_order": {"agree": 12, "disagree": 0, "too_close_to_tell": 3}, "mean_difference": 0.567, "mean_absolute_difference_as_percent_of_the_mean_size": 48.2, "mean_absolute_difference_in_changes_between_members_as_percent_of_their_mean_size": 20.5}}}, {"quantity": "the mean over sites of the barrier of the lowest hop found at charge +2 (the vacancy moves), in eV", "methods_and_checks": ["Plane-wave PAW DFT, in periodic amorphous cells of about 72 metal atoms that a learned potential quenched and r²SCAN relaxed. r²SCAN found the structures, and the hybrids are single points there. DD-PBE0 has 1/ε∞ of exact exchange, and HISS is a double range-separated hybrid. \"HSE06, relaxed\" is no single point, but has each structure converged again in HSE06. At each charge DFT relaxed starting structures about the site, and for a full shell that stayed there a learned potential proposed more. The lowest form at the site was taken, which needn't be the lowest in the cell. Where hops were searched, it then settled, step by step, into any lower minimum that it reaches with its electrons kept, either over less than 0.2 eV or, if that minimum is no hop away, by a way no higher than its lowest hop. Values are for the settled form unless they say otherwise. A vacancy lies at that O site of the perfect film which is left over when all O are matched to those by the least movement, so it can move while trapped electrons stay on some of the same metals. An ionised one often settles at another site, and its main level then includes that move. Annealing, which wasn't done, would let an ionised one find lower sites and the glass close up further about it, and so raise its levels. A hop moves an O or H by over 1.5 Å to another site, or changes what an H is bonded to. It keeps any trapped electrons at every minimum and saddle on its way, and in r²SCAN has a barrier back of at least 0.15 eV. Its barrier is r²SCAN's highest saddle over the start, with no zero-point energy or correction for images. Where it has several, those within 0.1 eV of that one were tested too, and some lower ones, as where its prefactor is large. Its rate adds the waiting time over any of them that lengthens the wait by a quarter or more in some method. An untested one may still be the slowest. A rate is along that one way, and counts no time in any minimum but the start. A hop's end may fall further. A single hop may be undone, so these aren't the activation energies of diffusion. A hop is a site's lowest of its sort in r²SCAN, even where the defect would sooner ionise. A site has no value where none of that sort was converged, and may have none where its search suggests a lower one, so those that have one needn't be typical. Nor has it one in a method in which the hop is shallow, with a filled level at its start or a counted saddle over the conduction edge or within 0.3 eV of it. Two sites of a cell that give the same values, as where they lead to one form, count once. The methods share their sites, so they can agree on a difference that is only the sites' scatter, and the margin is only about one standard error of a difference. Against the RPA at the same structures, 36 barriers of defects with H were on average 12% lower in r²SCAN, and 7 to 8% in HSE06 and DD-PBE0, while HISS's scattered by 12%. For 24 of bare vacancies, the root mean square difference was 5% in HSE06 and DD-PBE0, 10% in r²SCAN and 14% in HISS. Converged again in cells eight times as large, in r²SCAN at the lower cutoff, 61 barriers moved by 0.10 eV (root mean square; 12% of their mean), and most where the defect rearranges the film widely. Nine more had saddles whose filled level lay over r²SCAN's conduction edge or within 0.3 eV of it, and at least four of those ionised. Even with their electrons kept at the defect, the nine fell by 25% on average (17% in HSE06 at those structures), and two by over 75%. We found no measured barrier or rate that is known to be this defect's, so these values are unchecked. Models of films' anneals and transistors' drift that were built on like calculations have missed their tests against measurements."], "members": [{"member": "In:Ga:Zn = 2:0:1, cooled at 30 K/ps", "note": "Over 28 of 32 sites, with a standard error of about 0.05.", "r²SCAN": 0.56, "HSE06": 0.59, "DD-PBE0": 0.59, "HISS": 0.66, "HSE06, relaxed": 0.6}, {"member": "In:Ga:Zn = 5:1:3, cooled at 10 K/ps", "note": "Over 21 of 24 sites, with a standard error of about 0.08.", "r²SCAN": 0.68, "HSE06": 0.7, "DD-PBE0": 0.7, "HISS": 0.72, "HSE06, relaxed": 0.7}, {"member": "In:Ga:Zn = 3:1:2, cooled at 10 K/ps", "note": "Over 26 of 28 sites, with a standard error of about 0.05.", "r²SCAN": 0.58, "HSE06": 0.61, "DD-PBE0": 0.62, "HISS": 0.68, "HSE06, relaxed": 0.61}, {"member": "In:Ga:Zn = 4:2:3, cooled at 10 K/ps", "note": "Over 21 of 24 sites, with a standard error of about 0.06.", "r²SCAN": 0.54, "HSE06": 0.56, "DD-PBE0": 0.56, "HISS": 0.58, "HSE06, relaxed": 0.56}, {"member": "In:Ga:Zn = 1:1:1, cooled at 10 K/ps", "note": "Over 58 of 64 sites, with a standard error of about 0.04.", "r²SCAN": 0.58, "HSE06": 0.61, "DD-PBE0": 0.63, "HISS": 0.67, "HSE06, relaxed": 0.61}, {"member": "In:Ga:Zn = 1:3:2, cooled at 10 K/ps", "note": "Over 31 of 32 sites, with a standard error of about 0.05.", "r²SCAN": 0.59, "HSE06": 0.61, "DD-PBE0": 0.63, "HISS": 0.67, "HSE06, relaxed": 0.61}, {"member": "In:Ga:Zn = 0:2:1, cooled at 10 K/ps", "note": "Over 30 of 32 sites, with a standard error of about 0.10.", "r²SCAN": 0.71, "HSE06": 0.75, "DD-PBE0": 0.79, "HISS": 0.85, "HSE06, relaxed": 0.75}], "agreement": {"margin": 0.14, "all methods": {"on_each_member's_sign": {"agree": 7, "disagree": 0}, "on_each_pair's_order": {"agree": 2, "disagree": 0, "too_close_to_tell": 19}}, "HSE06 against r²SCAN": {"on_each_member's_sign": {"agree": 7, "disagree": 0}, "on_each_pair's_order": {"agree": 2, "disagree": 0, "too_close_to_tell": 19}, "mean_difference": 0.0271, "mean_absolute_difference_as_percent_of_the_mean_size": 4.5, "mean_absolute_difference_in_changes_between_members_as_percent_of_their_mean_size": null}, "DD-PBE0 against r²SCAN": {"on_each_member's_sign": {"agree": 7, "disagree": 0}, "on_each_pair's_order": {"agree": 2, "disagree": 0, "too_close_to_tell": 19}, "mean_difference": 0.04, "mean_absolute_difference_as_percent_of_the_mean_size": 6.6, "mean_absolute_difference_in_changes_between_members_as_percent_of_their_mean_size": null}, "HISS against r²SCAN": {"on_each_member's_sign": {"agree": 7, "disagree": 0}, "on_each_pair's_order": {"agree": 2, "disagree": 0, "too_close_to_tell": 19}, "mean_difference": 0.0843, "mean_absolute_difference_as_percent_of_the_mean_size": 13.9, "mean_absolute_difference_in_changes_between_members_as_percent_of_their_mean_size": null}, "HSE06, relaxed against r²SCAN": {"on_each_member's_sign": {"agree": 7, "disagree": 0}, "on_each_pair's_order": {"agree": 2, "disagree": 0, "too_close_to_tell": 19}, "mean_difference": 0.0286, "mean_absolute_difference_as_percent_of_the_mean_size": 4.7, "mean_absolute_difference_in_changes_between_members_as_percent_of_their_mean_size": null}}}, {"quantity": "the mean over sites of log10 of the rate per second of the lowest hop found at charge +2 (the vacancy moves), at 400 °C", "methods_and_checks": ["Plane-wave PAW DFT, in periodic amorphous cells of about 72 metal atoms that a learned potential quenched and r²SCAN relaxed. r²SCAN found the structures, and the hybrids are single points there. DD-PBE0 has 1/ε∞ of exact exchange, and HISS is a double range-separated hybrid. \"HSE06, relaxed\" is no single point, but has each structure converged again in HSE06. At each charge DFT relaxed starting structures about the site, and for a full shell that stayed there a learned potential proposed more. The lowest form at the site was taken, which needn't be the lowest in the cell. Where hops were searched, it then settled, step by step, into any lower minimum that it reaches with its electrons kept, either over less than 0.2 eV or, if that minimum is no hop away, by a way no higher than its lowest hop. Values are for the settled form unless they say otherwise. A vacancy lies at that O site of the perfect film which is left over when all O are matched to those by the least movement, so it can move while trapped electrons stay on some of the same metals. An ionised one often settles at another site, and its main level then includes that move. Annealing, which wasn't done, would let an ionised one find lower sites and the glass close up further about it, and so raise its levels. A hop moves an O or H by over 1.5 Å to another site, or changes what an H is bonded to. It keeps any trapped electrons at every minimum and saddle on its way, and in r²SCAN has a barrier back of at least 0.15 eV. Its barrier is r²SCAN's highest saddle over the start, with no zero-point energy or correction for images. Where it has several, those within 0.1 eV of that one were tested too, and some lower ones, as where its prefactor is large. Its rate adds the waiting time over any of them that lengthens the wait by a quarter or more in some method. An untested one may still be the slowest. A rate is along that one way, and counts no time in any minimum but the start. A hop's end may fall further. A single hop may be undone, so these aren't the activation energies of diffusion. A hop is a site's lowest of its sort in r²SCAN, even where the defect would sooner ionise. A site has no value where none of that sort was converged, and may have none where its search suggests a lower one, so those that have one needn't be typical. Nor has it one in a method in which the hop is shallow, with a filled level at its start or a counted saddle over the conduction edge or within 0.3 eV of it. Rates are from harmonic transition-state theory with quantum modes and no thermal expansion, times Skodje and Truhlar's tunnelling factor for a parabolic barrier. A prefactor is one saddle's rate divided by exp(−barrier/kT), so it includes the zero-point energy, which the barrier leaves out. Every method's rate has r²SCAN's prefactor, in which any other mode within 15 cm⁻¹ of zero counts as 15. Two sites of a cell that give the same values, as where they lead to one form, count once. The methods share their sites, so they can agree on a difference that is only the sites' scatter, and the margin is only about one standard error of a difference. Against the RPA at the same structures, 36 barriers of defects with H were on average 12% lower in r²SCAN, and 7 to 8% in HSE06 and DD-PBE0, while HISS's scattered by 12%. For 24 of bare vacancies, the root mean square difference was 5% in HSE06 and DD-PBE0, 10% in r²SCAN and 14% in HISS. Converged again in cells eight times as large, in r²SCAN at the lower cutoff, 61 barriers moved by 0.10 eV (root mean square; 12% of their mean), and most where the defect rearranges the film widely. Nine more had saddles whose filled level lay over r²SCAN's conduction edge or within 0.3 eV of it, and at least four of those ionised. Even with their electrons kept at the defect, the nine fell by 25% on average (17% in HSE06 at those structures), and two by over 75%. We found no measured barrier or rate that is known to be this defect's, so these values are unchecked. Models of films' anneals and transistors' drift that were built on like calculations have missed their tests against measurements."], "members": [{"member": "In:Ga:Zn = 2:0:1, cooled at 30 K/ps", "note": "Over 27 of 32 sites, with a standard error of about 0.32.", "r²SCAN": 8.7, "HSE06": 8.3, "DD-PBE0": 8.3, "HISS": 7.7, "HSE06, relaxed": 8.3}, {"member": "In:Ga:Zn = 5:1:3, cooled at 10 K/ps", "note": "Over 21 of 24 sites, with a standard error of about 0.53.", "r²SCAN": 7.7, "HSE06": 7.5, "DD-PBE0": 7.5, "HISS": 7.4, "HSE06, relaxed": 7.5}, {"member": "In:Ga:Zn = 3:1:2, cooled at 10 K/ps", "note": "Over 26 of 28 sites, with a standard error of about 0.37. At 1 of the 28 sites the hop is too fast for the theory in some method, and the mean takes its formula's rate all the same, up to kT/h.", "r²SCAN": 8.5, "HSE06": 8.3, "DD-PBE0": 8.2, "HISS": 7.7, "HSE06, relaxed": 8.2}, {"member": "In:Ga:Zn = 4:2:3, cooled at 10 K/ps", "note": "Over 21 of 24 sites, with a standard error of about 0.46.", "r²SCAN": 8.9, "HSE06": 8.8, "DD-PBE0": 8.8, "HISS": 8.6, "HSE06, relaxed": 8.8}, {"member": "In:Ga:Zn = 1:1:1, cooled at 10 K/ps", "note": "Over 58 of 64 sites, with a standard error of about 0.24. At 1 of the 64 sites the hop is too fast for the theory in some method, and the mean takes its formula's rate all the same, up to kT/h.", "r²SCAN": 8.7, "HSE06": 8.5, "DD-PBE0": 8.4, "HISS": 8.0, "HSE06, relaxed": 8.5}, {"member": "In:Ga:Zn = 1:3:2, cooled at 10 K/ps", "note": "Over 31 of 32 sites, with a standard error of about 0.38. At 1 of the 32 sites the hop is too fast for the theory in some method, and the mean takes its formula's rate all the same, up to kT/h.", "r²SCAN": 8.4, "HSE06": 8.2, "DD-PBE0": 8.1, "HISS": 7.8, "HSE06, relaxed": 8.3}, {"member": "In:Ga:Zn = 0:2:1, cooled at 10 K/ps", "note": "Over 30 of 32 sites, with a standard error of about 0.70.", "r²SCAN": 7.8, "HSE06": 7.6, "DD-PBE0": 7.3, "HISS": 6.9, "HSE06, relaxed": 7.6}], "agreement": {"margin": 0.99, "all methods": {"on_each_member's_sign": {"agree": 7, "disagree": 0}, "on_each_pair's_order": {"agree": 2, "disagree": 0, "too_close_to_tell": 19}}, "HSE06 against r²SCAN": {"on_each_member's_sign": {"agree": 7, "disagree": 0}, "on_each_pair's_order": {"agree": 3, "disagree": 0, "too_close_to_tell": 18}, "mean_difference": -0.214, "mean_absolute_difference_as_percent_of_the_mean_size": 2.6, "mean_absolute_difference_in_changes_between_members_as_percent_of_their_mean_size": null}, "DD-PBE0 against r²SCAN": {"on_each_member's_sign": {"agree": 7, "disagree": 0}, "on_each_pair's_order": {"agree": 2, "disagree": 0, "too_close_to_tell": 19}, "mean_difference": -0.3, "mean_absolute_difference_as_percent_of_the_mean_size": 3.6, "mean_absolute_difference_in_changes_between_members_as_percent_of_their_mean_size": null}, "HISS against r²SCAN": {"on_each_member's_sign": {"agree": 7, "disagree": 0}, "on_each_pair's_order": {"agree": 2, "disagree": 0, "too_close_to_tell": 19}, "mean_difference": -0.657, "mean_absolute_difference_as_percent_of_the_mean_size": 7.8, "mean_absolute_difference_in_changes_between_members_as_percent_of_their_mean_size": null}, "HSE06, relaxed against r²SCAN": {"on_each_member's_sign": {"agree": 7, "disagree": 0}, "on_each_pair's_order": {"agree": 3, "disagree": 0, "too_close_to_tell": 18}, "mean_difference": -0.214, "mean_absolute_difference_as_percent_of_the_mean_size": 2.6, "mean_absolute_difference_in_changes_between_members_as_percent_of_their_mean_size": null}}}, {"quantity": "the mean over sites of the barrier of the lowest hop found at charge 0 (the vacancy moves), in eV", "methods_and_checks": ["Plane-wave PAW DFT, in periodic amorphous cells of about 72 metal atoms that a learned potential quenched and r²SCAN relaxed. r²SCAN found the structures, and the hybrids are single points there. DD-PBE0 has 1/ε∞ of exact exchange, and HISS is a double range-separated hybrid. \"HSE06, relaxed\" is no single point, but has each structure converged again in HSE06. At each charge DFT relaxed starting structures about the site, and for a full shell that stayed there a learned potential proposed more. The lowest form at the site was taken, which needn't be the lowest in the cell. Where hops were searched, it then settled, step by step, into any lower minimum that it reaches with its electrons kept, either over less than 0.2 eV or, if that minimum is no hop away, by a way no higher than its lowest hop. Values are for the settled form unless they say otherwise. A vacancy lies at that O site of the perfect film which is left over when all O are matched to those by the least movement, so it can move while trapped electrons stay on some of the same metals. An ionised one often settles at another site, and its main level then includes that move. Annealing, which wasn't done, would let an ionised one find lower sites and the glass close up further about it, and so raise its levels. A hop moves an O or H by over 1.5 Å to another site, or changes what an H is bonded to. It keeps any trapped electrons at every minimum and saddle on its way, and in r²SCAN has a barrier back of at least 0.15 eV. Its barrier is r²SCAN's highest saddle over the start, with no zero-point energy or correction for images. Where it has several, those within 0.1 eV of that one were tested too, and some lower ones, as where its prefactor is large. Its rate adds the waiting time over any of them that lengthens the wait by a quarter or more in some method. An untested one may still be the slowest. A rate is along that one way, and counts no time in any minimum but the start. A hop's end may fall further. A single hop may be undone, so these aren't the activation energies of diffusion. A hop is a site's lowest of its sort in r²SCAN, even where the defect would sooner ionise. A site has no value where none of that sort was converged, and may have none where its search suggests a lower one, so those that have one needn't be typical. Nor has it one in a method in which the hop is shallow, with a filled level at its start or a counted saddle over the conduction edge or within 0.3 eV of it. Two sites of a cell that give the same values, as where they lead to one form, count once. The methods share their sites, so they can agree on a difference that is only the sites' scatter, and the margin is only about one standard error of a difference. Against the RPA at the same structures, 36 barriers of defects with H were on average 12% lower in r²SCAN, and 7 to 8% in HSE06 and DD-PBE0, while HISS's scattered by 12%. For 24 of bare vacancies, the root mean square difference was 5% in HSE06 and DD-PBE0, 10% in r²SCAN and 14% in HISS. Converged again in cells eight times as large, in r²SCAN at the lower cutoff, 61 barriers moved by 0.10 eV (root mean square; 12% of their mean), and most where the defect rearranges the film widely. Nine more had saddles whose filled level lay over r²SCAN's conduction edge or within 0.3 eV of it, and at least four of those ionised. Even with their electrons kept at the defect, the nine fell by 25% on average (17% in HSE06 at those structures), and two by over 75%. We found no measured barrier or rate that is known to be this defect's, so these values are unchecked. Models of films' anneals and transistors' drift that were built on like calculations have missed their tests against measurements."], "members": [{"member": "In:Ga:Zn = 2:0:1, cooled at 30 K/ps", "note": "Over 7 of 32 sites, with a standard error of about 0.24. In r²SCAN the defect would probably ionise first at 6 of them, and the hop is shallow at 6 of them, where a larger cell would probably lower its barrier.", "DD-PBE0": 1.44, "HISS": 1.66}, {"member": "In:Ga:Zn = 5:1:3, cooled at 10 K/ps", "note": "Over 15 of 24 sites, with a standard error of about 0.12. In r²SCAN the defect would probably ionise first at 14 of them, and the hop is shallow at 14 of them, where a larger cell would probably lower its barrier.", "DD-PBE0": 1.8}, {"member": "In:Ga:Zn = 3:1:2, cooled at 10 K/ps", "note": "Over 10 of 28 sites, with a standard error of about 0.12. In r²SCAN the defect would probably ionise first at 10 of them, and the hop is shallow at 9 of them, where a larger cell would probably lower its barrier.", "DD-PBE0": 1.88, "HISS": 2.13}, {"member": "In:Ga:Zn = 4:2:3, cooled at 10 K/ps", "note": "Over 17 of 24 sites, with a standard error of about 0.11. In r²SCAN the defect would probably ionise first at 16 of them, and the hop is shallow at 17 of them, where a larger cell would probably lower its barrier.", "DD-PBE0": 1.8}, {"member": "In:Ga:Zn = 1:1:1, cooled at 10 K/ps", "note": "Over 44 of 64 sites, with a standard error of about 0.10. In r²SCAN the defect would probably ionise first at 38 of them, and the hop is shallow at 34 of them, where a larger cell would probably lower its barrier.", "DD-PBE0": 1.75}, {"member": "In:Ga:Zn = 1:3:2, cooled at 10 K/ps", "note": "Over 21 of 32 sites, with a standard error of about 0.10. In r²SCAN the defect would probably ionise first at 10 of them, and the hop is shallow at 6 of them, where a larger cell would probably lower its barrier.", "DD-PBE0": 1.49, "HISS": 1.64, "HSE06, relaxed": 1.4}, {"member": "In:Ga:Zn = 0:2:1, cooled at 10 K/ps", "note": "Over 23 of 32 sites, with a standard error of about 0.14. In r²SCAN the defect would probably ionise first at 14 of them, and the hop is shallow at 2 of them, where a larger cell would probably lower its barrier.", "HSE06": 1.87, "DD-PBE0": 2.01, "HISS": 2.21, "HSE06, relaxed": 1.87}], "agreement": {"margin": 0.34, "all methods": {"on_each_member's_sign": {"agree": 4, "disagree": 0}, "on_each_pair's_order": {"agree": 4, "disagree": 0, "too_close_to_tell": 2}}, "HISS against DD-PBE0": {"on_each_member's_sign": {"agree": 4, "disagree": 0}, "on_each_pair's_order": {"agree": 4, "disagree": 0, "too_close_to_tell": 2}, "mean_difference": 0.205, "mean_absolute_difference_as_percent_of_the_mean_size": 12.0, "mean_absolute_difference_in_changes_between_members_as_percent_of_their_mean_size": 15.2}, "HSE06, relaxed against DD-PBE0": {"on_each_member's_sign": {"agree": 2, "disagree": 0}, "on_each_pair's_order": {"agree": 1, "disagree": 0}, "mean_difference": -0.115, "mean_absolute_difference_as_percent_of_the_mean_size": 6.6, "mean_absolute_difference_in_changes_between_members_as_percent_of_their_mean_size": 9.6}}}, {"quantity": "the mean over sites of log10 of the rate per second of the lowest hop found at charge 0 (the vacancy moves), at 400 °C", "methods_and_checks": ["Plane-wave PAW DFT, in periodic amorphous cells of about 72 metal atoms that a learned potential quenched and r²SCAN relaxed. r²SCAN found the structures, and the hybrids are single points there. DD-PBE0 has 1/ε∞ of exact exchange, and HISS is a double range-separated hybrid. \"HSE06, relaxed\" is no single point, but has each structure converged again in HSE06. At each charge DFT relaxed starting structures about the site, and for a full shell that stayed there a learned potential proposed more. The lowest form at the site was taken, which needn't be the lowest in the cell. Where hops were searched, it then settled, step by step, into any lower minimum that it reaches with its electrons kept, either over less than 0.2 eV or, if that minimum is no hop away, by a way no higher than its lowest hop. Values are for the settled form unless they say otherwise. A vacancy lies at that O site of the perfect film which is left over when all O are matched to those by the least movement, so it can move while trapped electrons stay on some of the same metals. An ionised one often settles at another site, and its main level then includes that move. Annealing, which wasn't done, would let an ionised one find lower sites and the glass close up further about it, and so raise its levels. A hop moves an O or H by over 1.5 Å to another site, or changes what an H is bonded to. It keeps any trapped electrons at every minimum and saddle on its way, and in r²SCAN has a barrier back of at least 0.15 eV. Its barrier is r²SCAN's highest saddle over the start, with no zero-point energy or correction for images. Where it has several, those within 0.1 eV of that one were tested too, and some lower ones, as where its prefactor is large. Its rate adds the waiting time over any of them that lengthens the wait by a quarter or more in some method. An untested one may still be the slowest. A rate is along that one way, and counts no time in any minimum but the start. A hop's end may fall further. A single hop may be undone, so these aren't the activation energies of diffusion. A hop is a site's lowest of its sort in r²SCAN, even where the defect would sooner ionise. A site has no value where none of that sort was converged, and may have none where its search suggests a lower one, so those that have one needn't be typical. Nor has it one in a method in which the hop is shallow, with a filled level at its start or a counted saddle over the conduction edge or within 0.3 eV of it. Rates are from harmonic transition-state theory with quantum modes and no thermal expansion, times Skodje and Truhlar's tunnelling factor for a parabolic barrier. A prefactor is one saddle's rate divided by exp(−barrier/kT), so it includes the zero-point energy, which the barrier leaves out. Every method's rate has r²SCAN's prefactor, in which any other mode within 15 cm⁻¹ of zero counts as 15. Two sites of a cell that give the same values, as where they lead to one form, count once. The methods share their sites, so they can agree on a difference that is only the sites' scatter, and the margin is only about one standard error of a difference. Against the RPA at the same structures, 36 barriers of defects with H were on average 12% lower in r²SCAN, and 7 to 8% in HSE06 and DD-PBE0, while HISS's scattered by 12%. For 24 of bare vacancies, the root mean square difference was 5% in HSE06 and DD-PBE0, 10% in r²SCAN and 14% in HISS. Converged again in cells eight times as large, in r²SCAN at the lower cutoff, 61 barriers moved by 0.10 eV (root mean square; 12% of their mean), and most where the defect rearranges the film widely. Nine more had saddles whose filled level lay over r²SCAN's conduction edge or within 0.3 eV of it, and at least four of those ionised. Even with their electrons kept at the defect, the nine fell by 25% on average (17% in HSE06 at those structures), and two by over 75%. We found no measured barrier or rate that is known to be this defect's, so these values are unchecked. Models of films' anneals and transistors' drift that were built on like calculations have missed their tests against measurements."], "members": [{"member": "In:Ga:Zn = 2:0:1, cooled at 30 K/ps", "note": "Over 7 of 32 sites, with a standard error of about 1.51. In r²SCAN the defect would probably ionise first at 6 of them, and the hop is shallow at 6 of them, where a larger cell would probably lower its barrier.", "DD-PBE0": 3.0, "HISS": 1.3}, {"member": "In:Ga:Zn = 5:1:3, cooled at 10 K/ps", "note": "Over 15 of 24 sites, with a standard error of about 0.88. In r²SCAN the defect would probably ionise first at 14 of them, and the hop is shallow at 14 of them, where a larger cell would probably lower its barrier.", "DD-PBE0": 0.4}, {"member": "In:Ga:Zn = 3:1:2, cooled at 10 K/ps", "note": "Over 9 of 28 sites, with a standard error of about 0.85. In r²SCAN the defect would probably ionise first at 9 of them, and the hop is shallow at 8 of them, where a larger cell would probably lower its barrier.", "DD-PBE0": -0.2, "HISS": -2.1}, {"member": "In:Ga:Zn = 4:2:3, cooled at 10 K/ps", "note": "Over 17 of 24 sites, with a standard error of about 0.78. In r²SCAN the defect would probably ionise first at 16 of them, and the hop is shallow at 17 of them, where a larger cell would probably lower its barrier.", "DD-PBE0": 0.5}, {"member": "In:Ga:Zn = 1:1:1, cooled at 10 K/ps", "note": "Over 44 of 64 sites, with a standard error of about 0.66. In r²SCAN the defect would probably ionise first at 38 of them, and the hop is shallow at 34 of them, where a larger cell would probably lower its barrier.", "DD-PBE0": 0.7}, {"member": "In:Ga:Zn = 1:3:2, cooled at 10 K/ps", "note": "Over 21 of 32 sites, with a standard error of about 0.66. In r²SCAN the defect would probably ionise first at 10 of them, and the hop is shallow at 6 of them, where a larger cell would probably lower its barrier.", "DD-PBE0": 2.6, "HISS": 1.5, "HSE06, relaxed": 3.3}, {"member": "In:Ga:Zn = 0:2:1, cooled at 10 K/ps", "note": "Over 23 of 32 sites, with a standard error of about 0.91. In r²SCAN the defect would probably ionise first at 14 of them, and the hop is shallow at 2 of them, where a larger cell would probably lower its barrier.", "HSE06": 0.0, "DD-PBE0": -1.1, "HISS": -2.6, "HSE06, relaxed": 0.0}], "agreement": {"margin": 2.14, "all methods": {"on_each_member's_sign": {"agree": 0, "disagree": 0, "too_close_to_tell": 4}, "on_each_pair's_order": {"agree": 4, "disagree": 0, "too_close_to_tell": 2}}, "HISS against DD-PBE0": {"on_each_member's_sign": {"agree": 0, "disagree": 0, "too_close_to_tell": 4}, "on_each_pair's_order": {"agree": 4, "disagree": 0, "too_close_to_tell": 2}, "mean_difference": -1.55, "mean_absolute_difference_as_percent_of_the_mean_size": null, "mean_absolute_difference_in_changes_between_members_as_percent_of_their_mean_size": 17.2}, "HSE06, relaxed against DD-PBE0": {"on_each_member's_sign": {"agree": 1, "disagree": 0, "too_close_to_tell": 1}, "on_each_pair's_order": {"agree": 1, "disagree": 0}, "mean_difference": 0.9, "mean_absolute_difference_as_percent_of_the_mean_size": null, "mean_absolute_difference_in_changes_between_members_as_percent_of_their_mean_size": 10.8}}}]}